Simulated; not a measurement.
{"formula": "Cu2CoF9", "space_group": "C2/m", "property": "band gap", "method": {"name": "HSE06, without phonons or spin–orbit coupling", "program": "dft", "known_error": "In our tests on 44 magnetic insulators of 3d metals, HSE06 missed the measured gap, mostly an edge of absorption, by 0.7 eV on average, and was usually too wide."}, "notes": ["Whether the gap is direct is judged in the zone of the magnetic cell, which is twice as large as the crystal's primitive cell and folds its bands.", "Excitations within a partly filled d shell can absorb light far below this gap.", "The remaining notes are on the crystal's structure and ground state.", "r²SCAN+U can choose the wrong magnetic order, or give one to a crystal that really has none.", "With a U, an order of the d orbitals can distort a crystal far more than it really does."], "structure": {"cell": {"a": 9.177, "b": 5.326, "c": 6.467, "beta": 90.49}, "sites": [["Cu", "4i", 0.334, 0, 0.6647], ["Co", "2a", 0, 0, 0], ["F", "2d", 0, 0.5, 0.5], ["F", "4f", 0.25, 0.25, 0.5], ["F", "4i", 0.1714, 0, 0.8357], ["F", "8j", 0.08, 0.2518, 0.1676]], "relaxed_in": "r²SCAN+U (U = 2.3 eV on Co)", "starting_structure": "a calculated one, made by putting other elements into a structure from the Materials Project or the Crystallography Open Database and relaxing it with the learned potential PET-OMat"}, "values": {"band_gap_eV": 2.8, "gap_type": "indirect", "least_direct_gap_eV": 2.83, "sizes_of_the_largest_moments_within_atomic_spheres_μB": {"Co": 3.15, "Cu": 1.28}}, "ground_state": {"method": "r²SCAN+U", "program": "dft", "energy_above_hull_meV_per_atom": 36, "band_gap_eV": 1.2, "magnetic_order": "antiferromagnetic"}, "notes_on_the_results": {"notes": ["The remaining notes are on the crystal's structure and ground state.", "The crystal's structure is within 0.1 Å of space group P-3m1.", "The crystal's relaxation began in space group P-3m1 with 12 atoms in the primitive cell, and didn't keep that symmetry."]}, "run_times": {"this_property": ["HSE06 single point with band energies (24 atoms, 30 k-points, bands at 5 k-points, spin-polarised): 80 s on 16 vCPUs (AMD EPYC)."]}}